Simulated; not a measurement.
{"formula": "ZnMnGa4Se8", "space_group": "C2", "property": "dielectric response", "method": {"name": "r²SCAN+rVV10 finite displacements for the vibrations and the Born charges, by forces and Berry phases, and PBEsol+U (U = 3.9 eV on Mn) perturbation theory for the electronic permittivity, at 0 K, in its magnetic order and averaged over that order's domains", "program": "dft", "known_error": "In our tests on magnetic insulators, nearly all with a U, PBEsol's electronic permittivity on its own structures was typically 17% above the measured one (17 crystals, whose mean errors ran from 5 to 40%), and in CrN, where it stood in as it does here, both permittivities were about 35% above those of one measured film."}, "notes": ["The indices and the reflectance, at normal incidence, hold well below the gap and above the vibrations, and the polarisability is by Clausius and Mossotti's relation. A single permittivity is a mean over directions, and the single index and the reflectance follow from the mean electronic permittivity. The principal indices are listed lowest first, and the birefringence is their spread.", "Tensors have x along a and y in the plane of a and b, and a Born tensor is that of the atom at its site's listed position, with a row for each direction of the field. An element's sites are numbered in the structure's order.", "The listed frequencies are harmonic, at Γ and transverse, with each degenerate set given once. Stability away from Γ wasn't calculated.", "The static permittivity is for a cell that keeps its shape, so it leaves out any part from a piezoelectric strain.", "The remaining notes are on the crystal's structure and ground state.", "Without a U, the gap in r²SCAN+rVV10 of a compound with moments on an open d shell can be several times too narrow.", "r²SCAN+rVV10 can choose the wrong magnetic order, or give one to a crystal that really has none."], "caution": "Some of these results are doubtful; see the notes after them.", "values": {"static_permittivity": 10.5, "electronic_permittivity": 7.6, "ionic_permittivity": 2.88, "refractive_index": 2.76, "principal_refractive_indices": [2.742, 2.745, 2.783], "birefringence": 0.041, "reflectance_below_the_gap": 0.219, "electronic_polarisability_Å3_per_formula_unit": 55.5, "static_permittivity_tensor": [[10.2, 0, 0], [0, 11.0, 0], [0, 0, 10.2]], "electronic_permittivity_tensor": [[7.52, 0, 0], [0, 7.74, 0], [0, 0, 7.53]], "born_charges_e": [{"site": "Zn", "mean": 2.08, "tensor": [[2.22, 0, 0.36], [0, 1.81, 0], [-0.35, 0, 2.21]]}, {"site": "Mn", "mean": 1.85, "tensor": [[1.96, 0, 0.32], [0, 1.63, 0], [-0.34, 0, 1.97]]}, {"site": "Ga1", "mean": 2.62, "tensor": [[2.65, 0, -0.57], [0, 2.58, 0], [0.57, 0, 2.61]]}, {"site": "Ga2", "mean": 2.64, "tensor": [[2.65, 0, -0.57], [0, 2.59, 0], [0.57, 0, 2.69]]}, {"site": "Ga3", "mean": 2.63, "tensor": [[2.43, -0.01, 0.25], [0.03, 3.02, -0.03], [-0.25, 0.03, 2.43]]}, {"site": "Se1", "mean": -1.84, "tensor": [[-1.43, -0.6, 0.15], [-0.58, -1.86, 0.07], [0.13, 0.09, -2.24]]}, {"site": "Se2", "mean": -1.77, "tensor": [[-1.37, -0.61, 0.11], [-0.56, -1.81, 0.06], [0.14, 0.03, -2.14]]}, {"site": "Se3", "mean": -1.8, "tensor": [[-2.17, -0.06, -0.13], [-0.1, -1.84, -0.56], [-0.12, -0.62, -1.37]]}, {"site": "Se4", "mean": -1.82, "tensor": [[-2.2, -0.06, -0.14], [-0.02, -1.83, -0.58], [-0.14, -0.59, -1.42]]}], "infrared_active_frequencies_cm-1": [46, 55, 60, 65, 67, 77, 79, 79, 91, 94, 102, 104, 105, 123, 128, 141, 163, 184, 184, 191, 194, 197, 205, 215, 220, 223, 226, 229, 235, 237, 237, 242, 246, 248, 250, 250, 255, 257, 265], "permittivity_that_each_adds": [0.0, 0.0, 0.0, 0.0, 0.0, 0.0, 0.08, 0.08, 0.0, 0.03, 0.02, 0.02, 0.01, 0.27, 0.0, 0.0, 0.0, 0.03, 0.0, 0.0, 0.15, 0.14, 0.0, 0.15, 0.08, 0.04, 0.39, 0.01, 0.31, 0.08, 0.41, 0.1, 0.01, 0.07, 0.13, 0.14, 0.13, 0.0, 0.0], "other_optical_frequencies_cm-1": [], "highest_polar_longitudinal_frequency_cm-1": 272}, "structure": {"cell": {"a": 7.892, "b": 10.853, "c": 7.894, "beta": 90.03}, "sites": [["Zn", "2a", 0, 0, 0], ["Mn", "2b", 0, 0.4986, 0.5], ["Ga", "2a", 0, 0.4984, 0], ["Ga", "2b", 0, 0.0002, 0.5], ["Ga", "4c", 0.2497, 0.2494, 0.7533], ["Se", "4c", 0.0103, 0.8673, 0.7467], ["Se", "4c", 0.0125, 0.3633, 0.2413], ["Se", "4c", 0.2425, 0.1354, 0.4904], ["Se", "4c", 0.2455, 0.6313, 0.9871]], "relaxed_in": "r²SCAN+rVV10", "starting_structure": "a calculated one from the Alexandria database"}, "ground_state": {"method": "r²SCAN+rVV10", "program": "dft", "energy_above_hull_meV_per_atom": 1, "magnetic_order": "antiferromagnetic"}, "notes_on_the_results": {"notes": ["Those differ slightly, which adds to the error of any difference between the runs, and can by itself fail a check.", "Perturbation theory here doesn't take r²SCAN with spin, so the electronic permittivity is PBEsol+U's, on the same structure. HSE06 gave no electronic permittivity. The response to a field didn't converge with the k-points of our usual mesh, and no finer one was run. So PBEsol stood in for HSE06, with a U of 3.9 eV on Mn. In our tests PBEsol+U's value was 8 to 34% above HSE06's in seven magnets, and 81% in one with a narrow gap, so it doesn't compare well with another crystal's in HSE06.", "Of the 2.88 that the ions add to the mean permittivity, 0.41 comes from the vibration at 237 cm⁻¹ (kinetic energy 51% Ga and 49% Se), 0.39 from that at 226 cm⁻¹ (53% Se and 46% Ga) and 0.31 from that at 235 cm⁻¹ (53% Ga and 45% Se). The lowest vibration that adds 0.1 or more is at 123 cm⁻¹ (63% Se and 36% Ga), and adds 0.27. The polar vibrations' mean frequency, weighted by what each adds and taken over inverse squares, is 183 cm⁻¹. That leaves out those under 79 cm⁻¹, which together add only 0.09.", "The lowest optical vibration's kinetic energy is 55% Se and 31% Ga, and the highest one's 59% Ga and 39% Se.", "For comparison, the crystal was relaxed again and calculated wholly in PBEsol, with a U of 3.9 eV on Mn, without dispersion forces. Its volume there is 0.3% smaller. Its gap on the k-mesh is then 1.52 eV. That gives a mean electronic permittivity of 7.74 and a static one of 10.7, with the lowest vibration at 44 cm⁻¹. That relaxation, and any run in PBEsol with phonons or Berry phases, count in this record's times, but not in its values.", "A separate calculation in HSE06, on the structure that is given, and free to go on to a finer k-mesh, gave a mean electronic permittivity of 6.40."]}, "run_times": {"this_property": ["r²SCAN+rVV10 finite-difference Γ-point phonons with their ground state (28 atoms, 24 k-points, spin-polarised): 37 min on 16 vCPUs (AMD EPYC).", "r²SCAN+rVV10 single point with Berry-phase polarisation, 85 runs (28 atoms, 45 k-points, spin-polarised): 55 s to 2.6 min each on 16 vCPUs, summing to 1.8 h.", "HSE06 single point (28 atoms, 12 k-points, spin-polarised): 1.9 min on 16 vCPUs (AMD EPYC).", "HSE06 DFPT permittivity and Born charges with their ground state (28 atoms, 12 k-points, spin-polarised): 78 min on 32 vCPUs (AMD EPYC).", "PBEsol+U single point, 3 runs (28 atoms, spin-polarised): from 17 s (16 k-points) to 63 s (72 k-points) on 16 vCPUs, summing to 1.9 min.", "PBEsol+U single point with band energies, 5 runs (28 atoms, 72 k-points, spin-polarised): from 61 s (bands at 7 k-points) to 2.5 min (bands at 30 k-points) on 16 vCPUs, summing to 9.3 min.", "PBEsol+U DFPT permittivity and Born charges with their ground state (28 atoms, 12 k-points, spin-polarised): 6.9 min on 16 vCPUs (AMD EPYC).", "PBEsol+U DFPT permittivity and Born charges with their ground state (28 atoms, 24 k-points, 72-point k-mesh for the density and further k-points of its own for the field's response, spin-polarised): 9.6 min on 32 vCPUs (Intel Xeon).", "PBEsol+U relaxation (28 atoms, 16 k-points, spin-polarised, 5 steps): 23 s on 16 vCPUs (AMD EPYC).", "PBEsol+U DFPT Γ-point phonons, permittivity and Born charges with their ground state (28 atoms, 24 k-points, 72-point k-mesh for the density and further k-points of its own for the field's response, spin-polarised): 7.9 min on 32 vCPUs (Intel Xeon).", "Together these used 95 vCPU-hours."]}}